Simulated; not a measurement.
{"formula": "Sc2ZrTiP4", "space_group": "P2/m", "property": "optical response and colour of a metal", "method": {"name": "r²SCAN", "program": "dft", "known_error": "In our tests on 21 metals, its reflectance near 633 nm missed the measured one by 4 percentage points in the median, but by 19 to 28 in copper, TiN and AuAl₂, and in an earlier test by 38 in VN."}, "notes": ["The spectrum is that of independent particles, without local fields or spin–orbit coupling. The free electrons' damping isn't calculated, but taken as 0.1 eV. The transitions between bands are smeared by 0.1 eV, and their lifetimes, which would smooth peaks and dips, are left out.", "A reflectance is a flat surface's at normal incidence, and the colour is that of its mirror reflection in daylight. They and ε are means over polarisations. The film is free-standing and has that mean ε, and the sunlight is AM1.5G. The sphere is far smaller than the wavelength, and a value for a range is a mean over photon energy.", "The lowest plasmon is taken as the first energy at which ε₁ rises through zero with an ε₂ under 2, or under 5 if that zero is sharp. The strongest peak of energy loss can lie far higher. Over 8 eV ε₁ often grazes zero, so the plasmon can be many eV wide, and another zero could have counted. Its energy hasn't been tested against measurement."], "values": {"unscreened_plasma_energy_of_free_electrons_eV": 4.51, "least_unscreened_plasma_energy_over_polarisations_eV": 4.29, "polarisation_of_plasmon_and_onset": "none, as they are those of the mean ε", "lowest_plasmon_eV": 18.43, "interband_onset_eV": null, "reflectance_percent": {"450 nm": 39, "550 nm": 40, "633 nm": 38, "650 nm": 38}, "permittivity_at_633_nm": {"ε1": 5.4, "ε2": 11}, "interband_ε2": {"0.5 eV": 18, "0.75 eV": 13, "1 eV": 12, "1.25 eV": 11, "1.5 eV": 11, "2 eV": 11, "3 eV": 12, "5 eV": 9.7}, "colour_CIELAB": {"L*": 69, "a*": -2, "b*": 0, "C*": 2}, "sunlight_absorbed_by_an_opaque_piece_percent": 53, "daylight_through_a_10_nm_film_percent": 36, "width_of_hyperbolic_range_eV": 0.0, "absorption_of_a_small_sphere_in_water_um2_per_um3": {"400 to 700 nm": 14, "700 to 1350 nm": 10}, "mean_interband_ε2_from_800_to_2500_nm": 12}, "structure": {"cell": {"a": 6.375, "b": 3.687, "c": 6.429, "beta": 109.36}, "sites": [["Sc", "1a", 0, 0, 0], ["Sc", "1e", 0.5, 0.5, 0], ["Zr", "1f", 0, 0.5, 0.5], ["Ti", "1g", 0.5, 0, 0.5], ["P", "2m", 0.2564, 0, 0.7466], ["P", "2n", 0.2605, 0.5, 0.2591]], "relaxed_in": "r²SCAN", "starting_structure": "a calculated one from the Alexandria database"}, "ground_state": {"method": "r²SCAN", "program": "dft", "energy_above_hull_meV_per_atom": 48, "magnetic_order": "none"}, "notes_on_the_results": {"notes": ["The free electrons' plasma energy is 4.51 eV (4.7 along a, 4.5 along b and 4.3 perpendicular to the ab plane). The mean ε₁ first rises through zero at 1.34 eV, but with an ε₂ of 12 that is too damped to count as a plasmon. The lowest zero that is sharp, or has little loss, is the plasmon at 18.43 eV.", "The mean ε₂ of the transitions between bands is already over 1 at 0.3 eV, the lowest energy that is looked at, so no onset is given. A clear window, in which it stays under 1 just above the plasmon, is looked for only where the plasmon lies under 5 eV.", "The absorption of a small sphere of it in water has no strong, clear peak between 0.5 and 5 eV, but rises to 48 μm² per μm³ by 5 eV. The sphere's plasmon needs ε₁ near −3.5 and a small ε₂.", "From 5.01 eV to 5.32 eV, ε₁ is negative for one polarisation and positive for another, and that is the widest of several such stretches. But to count as hyperbolic it has to be larger in size than ε₂ in both, and no such range is 0.05 eV wide. Within that stretch it comes nearest at 5.24 eV, where ε is −0.51 + 9.8i at 53° from a and 0.57 + 10i at 33° from c."]}, "run_times": {"this_property": ["r²SCAN single point with independent-particle optics (8 atoms, 420 k-points, 210-point k-mesh for the optics, 98 bands, k·p interpolation between the k-points): 79 s on 4 vCPUs (AMD EPYC)."]}}